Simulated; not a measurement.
{"series": "Non-metal atoms through graphene with a Stone–Wales defect", "what_changes": "the atom", "about": "These values are gathered from the members' own records, and the series may have further members that aren't given here. A pair of members is compared in the methods that have both. The methods disagree on it if two put it in opposite orders, each by more than any stated margin, and it's otherwise too close to tell if one is within that margin. Signs are counted likewise. A percentage is null where the mean size is within the margin. Agreement between methods doesn't show that they're right.", "quantities": [{"quantity": "the barrier for one neutral atom to pass through, from where it lands on the upper face (0 where it falls into the opening; a low one can hide a deep trap, as it leaves out the energy to get away), in eV", "methods_and_checks": ["Plane-wave PAW DFT in VASP 6.6.1, on a neutral, free-standing sheet. r²SCAN+rVV10 (in TaS₂ and NbS₂, rev-vdW-DF2) relaxed the minima and paths, which the learned potential PET-MAD-S 1.6 proposed, and the other functionals are single points at its structures. Energies are static, with no zero-point terms. This kind missed its only measured barrier: r²SCAN+rVV10 gives 4.2 eV for H through flat graphene, four times the 1.0 eV that one lab infers for it (Sun et al., arXiv:1912.09220), perhaps of another process. H's binding to graphene is within 3% of a value inferred from its lifetime on graphite, and Si's bond in graphene's vacancy within 4% of its imaged length. Six of seven observed sites or moments are right. The exception is H on h-BN, which is seen on B in a thin film, and here rests unbonded. Nothing is checked for the chalcogenides, or for a barrier at a defect. The search can miss a lower path or minimum. Two random cases that were searched again, harder and from another seed, gave the same within 1 meV, which is too few to say how often. The cell's size is still untested for atoms. The other functionals are at the main one's lattice constant, so part of their spread is strain. In graphene and h-BN, RPBE gains about 0.8 eV for each Å by which the sheet's bonds lengthen in all, which can be most of a low barrier, and rev-vdW-DF2 a third of that. "], "members": [{"member": "H", "note": "In r²SCAN+rVV10 the top lies 1.0 eV over the free atom, so a landed atom leaves the sheet more easily than it passes, unless leaving has as high a barrier, which wasn't calculated.", "r²SCAN+rVV10": 2.9, "HSE06+D3(BJ)": 2.99, "rev-vdW-DF2": 3.08, "RPBE+D3(0)": 3.12}, {"member": "C", "note": "In the atom's deepest minimum every ring of the sheet is a hexagon again, with one atom left over, which needn't be the guest, so the defect is gone. The lowest path that was found goes by way of that healed sheet, so its top is no barrier for passing through the defect, and neither that nor a binding energy is given."}, {"member": "N", "note": "In the atom's deepest minimum every ring of the sheet is a hexagon again, with one atom left over, which needn't be the guest, so the defect is gone. The lowest path that was found goes by way of that healed sheet, so its top is no barrier for passing through the defect, and neither that nor a binding energy is given."}, {"member": "O", "note": "In r²SCAN+rVV10 the top lies 1.1 eV under the free atom, so the barrier and any rate are only those of moving between two bound sites, and not of getting free.", "r²SCAN+rVV10": 2.25, "HSE06+D3(BJ)": 2.24, "rev-vdW-DF2": 2.26, "RPBE+D3(0)": 2.46}, {"member": "F", "note": "In r²SCAN+rVV10 the top lies 3.1 eV over the free atom, so a landed atom leaves the sheet more easily than it passes, unless leaving has as high a barrier, which wasn't calculated.", "r²SCAN+rVV10": 5.61, "HSE06+D3(BJ)": 5.7, "rev-vdW-DF2": 5.66, "RPBE+D3(0)": 5.85}, {"member": "Si", "note": "In r²SCAN+rVV10 the top lies 0.2 eV over the free atom, so a landed atom leaves the sheet more easily than it passes, unless leaving has as high a barrier, which wasn't calculated.", "r²SCAN+rVV10": 2.28, "HSE06+D3(BJ)": 2.51, "rev-vdW-DF2": 2.36, "RPBE+D3(0)": 2.31}, {"member": "S", "note": "In the atom's deepest minimum the rotated bond has turned back, so the defect is gone, which gains the sheet alone 5.3 eV in r²SCAN+rVV10. The lowest path that was found goes by way of that healed sheet, so its top is no barrier for passing through the defect, and neither that nor a binding energy is given."}, {"member": "Cl", "note": "In the atom's deepest minimum the rotated bond has turned back, so the defect is gone, which gains the sheet alone 5.3 eV in r²SCAN+rVV10. The lowest path that was found goes by way of that healed sheet, so its top is no barrier for passing through the defect, and neither that nor a binding energy is given."}, {"member": "Se", "note": "In the atom's deepest minimum the rotated bond has turned back, so the defect is gone, which gains the sheet alone 5.3 eV in r²SCAN+rVV10. The lowest path that was found goes by way of that healed sheet, so its top is no barrier for passing through the defect, and neither that nor a binding energy is given."}, {"member": "Br", "note": "In r²SCAN+rVV10 the top lies 6.5 eV over the free atom, so a landed atom leaves the sheet more easily than it passes, unless leaving has as high a barrier, which wasn't calculated.", "r²SCAN+rVV10": 7.45, "HSE06+D3(BJ)": 7.5, "rev-vdW-DF2": 7.32, "RPBE+D3(0)": 7.56}], "agreement": {"margin": 0.1, "all methods": {"on_each_member's_sign": {"agree": 5, "disagree": 0}, "on_each_pair's_order": {"agree": 9, "disagree": 1}}, "HSE06+D3(BJ) against r²SCAN+rVV10": {"on_each_member's_sign": {"agree": 5, "disagree": 0}, "on_each_pair's_order": {"agree": 9, "disagree": 0, "too_close_to_tell": 1}, "mean_difference": 0.09, "mean_absolute_difference_as_percent_of_the_mean_size": 2.3, "mean_absolute_difference_in_changes_between_members_as_percent_of_their_mean_size": 3.8}, "rev-vdW-DF2 against r²SCAN+rVV10": {"on_each_member's_sign": {"agree": 5, "disagree": 0}, "on_each_pair's_order": {"agree": 9, "disagree": 0, "too_close_to_tell": 1}, "mean_difference": 0.038, "mean_absolute_difference_as_percent_of_the_mean_size": 2.2, "mean_absolute_difference_in_changes_between_members_as_percent_of_their_mean_size": 5.0}, "RPBE+D3(0) against r²SCAN+rVV10": {"on_each_member's_sign": {"agree": 5, "disagree": 0}, "on_each_pair's_order": {"agree": 9, "disagree": 0, "too_close_to_tell": 1}, "mean_difference": 0.162, "mean_absolute_difference_as_percent_of_the_mean_size": 4.0, "mean_absolute_difference_in_changes_between_members_as_percent_of_their_mean_size": 3.9}}}, {"quantity": "the atom's binding energy in the deepest minimum that was found at the opening with the sheet's atoms in their places, from the free atom (positive where it binds), in eV", "methods_and_checks": ["Plane-wave PAW DFT in VASP 6.6.1, on a neutral, free-standing sheet. r²SCAN+rVV10 (in TaS₂ and NbS₂, rev-vdW-DF2) relaxed the minima and paths, which the learned potential PET-MAD-S 1.6 proposed, and the other functionals are single points at its structures. Energies are static, with no zero-point terms. This kind missed its only measured barrier: r²SCAN+rVV10 gives 4.2 eV for H through flat graphene, four times the 1.0 eV that one lab infers for it (Sun et al., arXiv:1912.09220), perhaps of another process. H's binding to graphene is within 3% of a value inferred from its lifetime on graphite, and Si's bond in graphene's vacancy within 4% of its imaged length. Six of seven observed sites or moments are right. The exception is H on h-BN, which is seen on B in a thin film, and here rests unbonded. Nothing is checked for the chalcogenides, or for a barrier at a defect. The search can miss a lower path or minimum. Two random cases that were searched again, harder and from another seed, gave the same within 1 meV, which is too few to say how often. The cell's size is still untested for atoms. The other functionals are at the main one's lattice constant, so part of their spread is strain. In graphene and h-BN, RPBE gains about 0.8 eV for each Å by which the sheet's bonds lengthen in all, which can be most of a low barrier, and rev-vdW-DF2 a third of that. "], "members": [{"member": "H", "r²SCAN+rVV10": 1.86, "HSE06+D3(BJ)": 1.8, "rev-vdW-DF2": 1.97, "RPBE+D3(0)": 1.87}, {"member": "O", "r²SCAN+rVV10": 3.39, "HSE06+D3(BJ)": 3.22, "rev-vdW-DF2": 3.72, "RPBE+D3(0)": 3.35}, {"member": "F", "r²SCAN+rVV10": 2.48, "HSE06+D3(BJ)": 2.27, "rev-vdW-DF2": 2.82, "RPBE+D3(0)": 2.51}, {"member": "Si", "r²SCAN+rVV10": 2.12, "HSE06+D3(BJ)": 2.18, "rev-vdW-DF2": 2.24, "RPBE+D3(0)": 1.89}, {"member": "Br", "r²SCAN+rVV10": 0.92, "HSE06+D3(BJ)": 0.73, "rev-vdW-DF2": 1.08, "RPBE+D3(0)": 0.93}], "agreement": {"margin": 0.1, "all methods": {"on_each_member's_sign": {"agree": 5, "disagree": 0}, "on_each_pair's_order": {"agree": 8, "disagree": 0, "too_close_to_tell": 2}}, "HSE06+D3(BJ) against r²SCAN+rVV10": {"on_each_member's_sign": {"agree": 5, "disagree": 0}, "on_each_pair's_order": {"agree": 9, "disagree": 0, "too_close_to_tell": 1}, "mean_difference": -0.114, "mean_absolute_difference_as_percent_of_the_mean_size": 6.4, "mean_absolute_difference_in_changes_between_members_as_percent_of_their_mean_size": 12.1}, "rev-vdW-DF2 against r²SCAN+rVV10": {"on_each_member's_sign": {"agree": 5, "disagree": 0}, "on_each_pair's_order": {"agree": 10, "disagree": 0}, "mean_difference": 0.212, "mean_absolute_difference_as_percent_of_the_mean_size": 9.8, "mean_absolute_difference_in_changes_between_members_as_percent_of_their_mean_size": 12.1}, "RPBE+D3(0) against r²SCAN+rVV10": {"on_each_member's_sign": {"agree": 5, "disagree": 0}, "on_each_pair's_order": {"agree": 9, "disagree": 0, "too_close_to_tell": 1}, "mean_difference": -0.044, "mean_absolute_difference_as_percent_of_the_mean_size": 3.0, "mean_absolute_difference_in_changes_between_members_as_percent_of_their_mean_size": 10.3}}}]}